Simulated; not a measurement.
{"material": "Fd-3m YRh₂(111) on P4/mcc NbTe₄(111)", "family": "joints between two conductors", "design": {"substrate": "NbTe4", "film": "YRh2", "fit": 1}, "method": "One abrupt interface between two stoichiometric slabs in vacuum, at 0 K, with the film strained to the substrate. Indices are on the axes of each space group's standard setting. Each crystal was relaxed beforehand in r²SCAN+rVV10 in VASP. The learned potential PET-MAD ranked its faces and endings, and with D3 chose the arrangement, and but for magnetic metals and some other magnets set the film's thinning and inner displacements and each slab's far face, which DFT holds as they are. r²SCAN+rVV10 in our DFT code (PAW, 480 eV, dipole correction) relaxed up to 6 Å on each side of the interface, and the same atoms of each slab alone, for up to three pairs of endings. The values are those of the pair with the highest work of separation less the cost of its two cuts, which is the potential's less what the bare slabs gain in DFT.", "check_against_measurements": {"summary": "The works were compared with published values for 30 pairs. The 6 pairs of solid elements, whose values rest on estimated surface energies, were 0.27 J/m² off (root mean square), but the 24 of a metal on a carbide, nitride or boride, mostly measured as liquid drops and then raised by 28% (the median by which the solid metals' calculated surface energies exceed their liquids' measured surface tensions), were 1.3 J/m² too high on average, and their differences hardly beat predicting none (1.15 against 1.26 J/m²). The work functions of 41 faces, nearly all of elements, were 0.31 eV off, and 0.11 eV too low on average. Works between other compounds, and the distance, are unchecked. About a fifth of the library was added after this comparison: most of its magnets, ordered alloys and semimetals, every crystal of over 24 atoms, and those with Pr, Nd or a noble gas.", "properties": {"work of separation": {"bar": "missed, with an error in a change of 1.18 J/m², against a bar of 0.45 and 1.44 for predicting no change", "least_change_taken_as_resolved": "1.45 J/m²"}, "contact potential": {"bar": "missed, with an error in a change of 0.41 eV, against a bar of 0.30 and 0.82 for predicting no change", "least_change_taken_as_resolved": "0.45 eV"}}}, "warnings": ["Nothing tests how far the two crystals would react in time, or whether this interface could be grown. Other faces, endings or oxygen contents can give very different values."], "caution": "Some of these results are doubtful; see the notes after them.", "substrate": {"formula": "NbTe4", "space_group": "P4/mcc", "lattice_lengths_A": [6.55, 6.55, 6.895], "face": "(111)", "cells_in_the_ending": 1, "outer_planes_before_relaxing": "Te, NbTe at 0.7 Å, Te at 1.1 Å, Te₂ at 1.8 Å (the cut goes through a plane of Te₂, and leaves it partly filled, with Te)", "on_the_relaxed_bare_face": "each element's outermost atom lies at a depth of 0.0 Å for Te and 1.5 Å for Nb", "bare_work_function_eV": 4.46}, "film": {"formula": "YRh2", "space_group": "Fd-3m", "lattice_lengths_A": [7.482, 7.482, 7.482], "face": "(111)", "cells_in_the_ending": 1, "outer_planes_before_relaxing": "Y, Rh₃ at 1.6 Å", "on_the_relaxed_bare_face": "each element's outermost atom lies at a depth of 0.0 Å for Y and 1.4 Å for Rh", "note": "The lattice lengths are the unstrained crystal's, and the bare levels the strained film's.", "bare_work_function_eV": 2.41}, "fit": "3 cells of YRh₂(111) on 1 of NbTe₄(111), with [11-2] along [1-10], in 76.9 Å² and 84 atoms; the film is strained by +4.7% and +1.1% in the plane and −2.2% along its normal", "values": {"work_of_separation_J_per_m2": 2.56, "shortest_distance_across_A": 2.57, "contact_potential_eV": -2.06}, "standard_errors": {"work_of_separation_J_per_m2": 0.12, "contact_potential_eV": 0.64, "shortest_distance_across_A": 0.01}, "definitions": {"work_of_separation_J_per_m2": "The energy to part the interface into two relaxed slabs, with the film still strained.", "shortest_distance_across_A": "The shortest distance between an atom of the substrate and one of the film.", "contact_potential_eV": "The film's work function less the substrate's, on the bare faces that join.", "standard_errors": "Rough allowances for tied endings, a field in a slab, charge in r²SCAN's bands or a semimetal's gap on the k-mesh. They aren't statistical, and leave out the method's own error."}, "search": ["the learned potential PET-MAD, with D3's dispersion, relaxed 48 placings of 3 pairs of endings, and has a work of separation of 2.35 J/m² for this one", "NbTe₄ ends, before relaxing and in one cell of its face, in Te, NbTe at 0.7 Å, Te at 1.1 Å, Te₂ at 1.8 Å (the cut goes through a plane of Te₂, and leaves it partly filled, with Te)", "YRh₂ ends, before relaxing and in one cell of its face, in Y, Rh₃ at 1.6 Å"], "other_endings": ["in the same DFT with YRh₂ ending in Rh, Y at 0.5 Å, Rh₃ at 2.2 Å, which ranks 0.09 J/m² behind: contact potential −1.13 eV and work of separation 2.47 J/m², with a bare work function of 3.34 eV for YRh₂ and Rh–Nb nearest across (its joined cell's furthest atom, of Te, moved 2.47 Å; less sure, for a rearranged joined cell, the start of a reaction or of mixing and a slab that may have changed form)", "in the same DFT with YRh₂ ending in Y, Rh at 0.5 Å, Y at 1.1 Å, Rh₃ at 2.7 Å, which ranks 0.19 J/m² behind: contact potential −0.77 eV and work of separation 2.32 J/m², with a bare work function of 3.69 eV for YRh₂ and Rh–Te nearest across (its joined cell's furthest atom, of Te, moved 2.69 Å; less sure, for a rearranged joined cell)", "another pair of endings ties with the first, in this ranking or in the potential's alone, so its values could have come first"], "bonding": "shortest distance across 2.57 Å (Rh–Te, the film's atom first); contacts within 1.17 times their covalent radii and 0.7 Å of both atoms' shortest: Rh–Te 9.1 per nm² at 2.57–2.76 Å, Rh–Nb 3.9 per nm² at 2.67–2.69 Å, Y–Te 18.2 per nm² at 2.93–3.51 Å", "structure": {"cell_A": [[9.263, 0.0, 0.0], [4.631, 8.306, 0.0], [0.0, 0.0, 38.4]], "symbols": "Te Te Nb Te Te Te Te Nb Te Te Te Te Nb Te Te Te Te Nb Te Te Te Te Nb Te Te Te Te Nb Te Te Rh Y Rh Rh Rh Y Rh Y Rh Rh Rh Y Rh Y Rh Rh Rh Y Rh Y Rh Rh Rh Y Rh Y Rh Rh Rh Y Rh Y Rh Rh Rh Y Rh Y Rh Rh Rh Y Rh Y Rh Rh Rh Y Rh Y Rh Rh Rh Y", "substrate_atoms": 30, "positions_from_the_learned_potential_A": [[9.77, 3.25, 7.02], [11.81, 7.31, 7.74], [9.11, 0.93, 8.53], [7.21, 2.94, 7.87], [5.48, 6.72, 8.16], [8.41, 6.43, 8.94], [2.25, 1.84, 9.55], [9.24, 3.79, 9.83], [11.49, 5.62, 10.05], [8.35, 1.21, 11.07], [5.49, 0.94, 10.89], [7.04, 4.76, 11.38], [9.28, 6.53, 11.66], [2.5, 0.2, 11.98], [10.11, 3.96, 12.55], [3.81, 3.8, 12.89], [11.33, 7.46, 13.47], [4.61, 1.12, 13.64], [6.8, 2.93, 13.69], [8.51, 6.73, 14.46], [5.63, 6.64, 15.03], [2.65, 1.84, 15.77], [4.79, 3.79, 15.56], [12.13, 5.7, 16.38], [5.33, 1.14, 16.43], [9.0, 0.28, 18.55], [7.4, 4.03, 16.68], [5.51, 5.87, 17.72], [8.41, 6.38, 18.72], [4.21, 3.64, 18.78], [8.56, 0.62, 31.38], [10.14, 3.39, 30.9], [7.81, 7.54, 29.36], [0.9, 0.63, 29.37], [3.19, 2.0, 29.36], [10.14, 3.39, 27.7], [2.44, 0.62, 27.23], [8.64, 0.62, 26.79], [1.7, 2.0, 25.12], [8.65, 3.39, 25.12], [6.33, 7.54, 25.12], [8.67, 0.61, 23.51], [10.21, 3.36, 22.96], [2.51, 0.58, 22.43], [9.45, 4.71, 20.91], [2.47, 3.42, 20.9], [9.54, 1.94, 20.91], [2.71, 0.98, 19.08], [3.93, 3.38, 31.38], [5.51, 6.16, 30.9], [7.81, 2.0, 29.36], [5.53, 3.4, 29.37], [7.83, 4.76, 29.36], [5.51, 6.15, 27.7], [7.07, 3.39, 27.23], [4.01, 3.39, 26.79], [6.33, 4.77, 25.12], [4.01, 6.15, 25.12], [6.33, 2.0, 25.12], [4.0, 3.36, 23.51], [5.6, 6.21, 23.05], [7.14, 3.41, 22.61], [4.85, 7.45, 20.92], [7.08, 6.03, 20.95], [4.82, 4.79, 21.06], [7.33, 3.12, 19.48], [8.56, 6.15, 31.38], [5.51, 0.62, 30.9], [3.18, 4.77, 29.36], [10.16, 6.17, 29.37], [12.46, 7.53, 29.36], [5.51, 0.62, 27.7], [11.71, 6.15, 27.23], [8.64, 6.15, 26.79], [10.96, 7.54, 25.12], [4.01, 0.62, 25.12], [10.96, 4.77, 25.12], [8.66, 6.16, 23.49], [5.59, 0.61, 22.99], [11.79, 6.15, 22.55], [4.91, 1.98, 20.91], [7.14, 0.53, 20.96], [9.41, 7.63, 20.88], [11.58, 6.21, 19.33]], "relaxed_positions_A": [[9.77, 3.25, 7.02], [11.81, 7.31, 7.74], [9.11, 0.93, 8.53], [7.21, 2.94, 7.87], [5.48, 6.72, 8.16], [8.41, 6.43, 8.94], [2.25, 1.84, 9.55], [9.24, 3.79, 9.83], [11.49, 5.62, 10.05], [8.35, 1.21, 11.07], [5.49, 0.94, 10.89], [7.04, 4.76, 11.38], [9.28, 6.53, 11.66], [2.5, 0.2, 11.98], [10.11, 3.96, 12.55], [3.83, 3.8, 12.84], [11.37, 7.46, 13.43], [4.6, 1.11, 13.68], [6.68, 3.08, 13.77], [8.13, 6.86, 14.31], [4.89, 6.69, 15.79], [2.45, 1.85, 15.56], [4.51, 3.77, 15.58], [11.26, 5.5, 15.64], [5.78, 1.18, 16.56], [9.66, 0.69, 18.48], [7.17, 4.39, 16.66], [5.76, 6.06, 18.44], [8.8, 6.28, 18.59], [3.52, 4.31, 18.43], [8.69, 0.54, 31.1], [10.27, 3.32, 30.62], [7.94, 7.47, 29.09], [1.02, 0.56, 29.1], [3.32, 1.92, 29.08], [10.27, 3.31, 27.42], [2.57, 0.54, 26.96], [8.76, 0.54, 26.51], [1.82, 1.93, 24.85], [8.77, 3.31, 24.84], [6.45, 7.46, 24.85], [8.77, 0.5, 23.27], [10.35, 3.33, 22.78], [2.6, 0.49, 22.03], [9.51, 4.6, 20.66], [2.63, 3.26, 20.7], [9.56, 1.92, 20.77], [3.45, 1.1, 18.49], [4.05, 3.31, 31.1], [5.63, 6.09, 30.62], [7.94, 1.93, 29.09], [5.65, 3.32, 29.1], [7.95, 4.69, 29.08], [5.63, 6.08, 27.42], [7.2, 3.31, 26.96], [4.13, 3.31, 26.51], [6.45, 4.69, 24.85], [4.14, 6.08, 24.84], [6.45, 1.93, 24.85], [4.08, 3.3, 23.26], [5.67, 6.04, 22.75], [7.28, 3.37, 22.29], [4.9, 7.37, 20.61], [7.23, 6.01, 20.66], [5.02, 4.63, 20.6], [7.24, 2.8, 19.12], [8.69, 6.08, 31.1], [5.63, 0.55, 30.62], [3.3, 4.7, 29.09], [10.28, 6.09, 29.1], [12.58, 7.46, 29.08], [5.63, 0.54, 27.42], [11.83, 6.08, 26.96], [8.76, 6.08, 26.51], [11.08, 7.46, 24.85], [4.14, 0.54, 24.84], [11.08, 4.7, 24.85], [8.82, 6.11, 23.23], [5.69, 0.54, 22.77], [11.88, 6.03, 21.93], [5.01, 1.96, 20.73], [7.28, 0.49, 20.75], [9.59, 7.57, 20.66], [11.75, 7.29, 18.27]], "largest_force_eV_per_A": 0.038}, "notes_on_the_results": {"warnings": ["The joined cell has rearranged, moving an atom of Te in NbTe₄ by 3.3 Å and an atom of Y in YRh₂ by 1.4 Å, and another search could end elsewhere.", "In the joined cell, through much of the slab of NbTe₄, some distances between neighbours have changed by about 0.5 Å beyond any strain, so it may no longer have the structure that is named."]}, "run_times": ["structure search with the learned potential PET-MAD and D3 (84 atoms): 359 s on 16 vCPUs (AMD EPYC).", "r²SCAN+rVV10 relaxation of a slab in our DFT code, 7 runs (30 to 84 atoms): 65 to 294 s each on 16 vCPUs (AMD EPYC, Intel Xeon).", "r²SCAN+rVV10 single point of a slab in our DFT code, 7 runs (30 to 84 atoms): 29 to 401 s each on 16 vCPUs (AMD EPYC, Intel Xeon)."]}